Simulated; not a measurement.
{"step": "C2H6* → 2 CH3*", "face": "NiAl(100)", "about": "Part of a network of reactions for the thermal atomic layer deposition of NiAl on itself. The slab was cut from the crystal at rev-vdW-DF2's lattice (a = 2.881 Å), and is 8.6 Å thick, with its lowest 57% of atoms held and Al outermost. In rev-vdW-DF2 its surface energy is 26% above that of the lowest face that was tried, (110), at chemical potentials midway between those of the film's equilibria with its two neighbouring solids. In rev-vdW-DF2's tests of this slab with Cl, CO and an adatom, a finer k-mesh than the energies' moved an energy of adsorption by up to 0.02 eV (1.4%), a wider cell (where the site was the same) by 0.007 eV (0.4%), and more held layers by 0.03 eV (1.9%), where the percentages are of those energies' mean size.", "method": "Plane-wave PAW DFT in our DFT code. rev-vdW-DF2 made the structures and vibrations, from starts that learned potentials proposed, and r²SCAN+rVV10, optB88-vdW and RPBE are single points on those structures. optB88-vdW is close kin to rev-vdW-DF2, so their agreement shows little, and RPBE has no dispersion, so it binds large fragments too weakly. A star marks what is adsorbed. Each fragment is alone in its cell on a clean face, where a film that grows is crowded and rough. Energies are electronic, with no zero-point energy unless they say so. The slab is Al48Ni36, with its lowest 48 atoms held, in a cell of 1.00 nm² by 27.5 Å, with a dipole correction. Its k-mesh is 2×2 shifted for structures and 3×3 shifted for energies, which are extrapolated from a Gaussian smearing of 0.2 eV. Each energy had a search for lower electronic states. rev-vdW-DF2's also tested for a magnet, and the other methods have spin only where it found one. Wavenumbers are with the slab held still, so by the reduced mass the stretch of a bond to one of its atoms is too low, by up to about half where that atom is much the lighter. Reactants and products are each at their lowest found, and apart, from runs that aren't among those timed here. Free molecules and solids were relaxed in rev-vdW-DF2 too, in cells and meshes of their own, and each method has one cutoff for them and the slab. Atoms count as bonded within 1.22 times the sum of their covalent radii plus 0.1 Å, and hollows of different stacking aren't told apart.", "search": "The learned potential PET-MAD began 18 scans and 40 guesses with the bonds half made, and refined the lowest, which it also tried at 24 other places. Another learned potential climbed from 32 copies of the lowest tops. DFT tried 3 of the lowest paths, and a lower one may exist. Moves between sites and conformers are taken to be faster than the step. One calculator jumped between all these structures, which is the likely cause of any warning on its trajectory's energy.", "known_errors": ["Against 15 barriers of small molecules on Ru, Rh, Ir and NiAl, derived from measurements (three are those of functionals that match molecular beams, one of them RPBE), the mean absolute error was 0.41 eV (46% of the mean size) in rev-vdW-DF2, 0.50 (55%) in r²SCAN+rVV10, 0.35 (39%) in optB88-vdW and 0.16 (18%) in RPBE. On average rev-vdW-DF2 put the 7 from the gas 0.56 eV (77%) too low, the 5 splittings on the surface 0.29 eV (31%) too low and the 3 recombinations 0.28 eV (22%) too high. In rev-vdW-DF2, 29 differences between them of over 0.2 eV (0.87 on average) were 58% off, and 86% had the right sign. So rev-vdW-DF2 missed our pass mark (0.2 eV and 25%, with differences under 50% off and 85% right in sign). RPBE met it. Trends between faces are barely tested. No measured case had a halogen, a precursor or a large ligand, or was on Mo or a silicide.", "A random 162 steps were searched again on PET-MAD alone, about three times as hard and from another seed. In rev-vdW-DF2 its top was over 0.1 eV lower (about 14% of a typical barrier) in 24, and that much higher in 11. Only 10 of the lower ones were converged saddles that lead to the products, and those were at most 0.5 eV lower.", "As a test of the program alone, VASP made r²SCAN+rVV10 single points on the same structures for 1099 steps of smaller fragments without spin. Its barriers differed from our DFT code's by a mean 0.004 eV (0.6% of their mean size), and by at most 0.03."], "outcome": "The top is a saddle that was converged on DFT's forces, with a negative curvature along its mode. DFT relaxations from its two sides gave the structures before and after it. Those could stop at 0.05 eV/Å, so either may be a shelf and no true minimum.", "top_above_the_reactants_eV": {"rev-vdW-DF2": 2.1, "r²SCAN+rVV10": 2.03, "optB88-vdW": 2.07, "RPBE": 2.17, "range": "0.14 eV, 7% of their mean size (0.07 eV without RPBE)"}, "top_above_the_free_molecule_eV": {"rev-vdW-DF2": 1.92, "r²SCAN+rVV10": 1.85, "optB88-vdW": 1.84, "RPBE": 2.25, "range": "0.41 eV, 21% of their mean size (0.08 eV without RPBE)", "signs": "agree"}, "reaction_energy_eV": {"rev-vdW-DF2": -1.03, "r²SCAN+rVV10": -1.16, "optB88-vdW": -1.1, "RPBE": -0.79, "range": "0.37 eV, 36% of their mean size (0.13 eV without RPBE)", "signs": "agree"}, "rates": {"about": "By transition-state theory, at kT/h over the highest in free energy of the top and the two sides, with no tunnelling, diffusion or count of equivalent paths. Where two fragments meet, a constant is per site, and is to be multiplied by both coverages. The adsorbate's atoms vibrate harmonically on a rigid slab, with imaginary modes and those under 50 cm⁻¹ raised to that, which understates the entropy of what is loosely bound.", "°C": [200, 300, 400], "forward": {"rev-vdW-DF2_zero_point_change_to_the_top_eV": -0.16, "rev-vdW-DF2_prefactor_over_the_top_at_300_°C_per_s": "1.8e+12", "log10_rate_constant_per_s": {"rev-vdW-DF2": [-8.6, -4.9, -2.2], "r²SCAN+rVV10": [-7.8, -4.2, -1.6], "optB88-vdW": [-8.2, -4.6, -2.0], "RPBE": [-9.3, -5.4, -2.7], "range": [1.5, 1.2, 1.1], "range_without_RPBE": [0.8, 0.7, 0.6]}}, "backward": {"rev-vdW-DF2_zero_point_change_to_the_top_eV": -0.03, "rev-vdW-DF2_prefactor_over_the_top_at_300_°C_per_s": "1.1e+13", "log10_rate_constant_per_s": {"rev-vdW-DF2": [-20.0, -14.2, -10.1], "r²SCAN+rVV10": [-20.6, -14.7, -10.5], "optB88-vdW": [-20.5, -14.6, -10.4], "RPBE": [-18.3, -12.7, -8.9], "range": [2.3, 2.0, 1.6], "range_without_RPBE": [0.6, 0.5, 0.4]}}, "from_the_gas": {"about": "Of an ideal gas that is trapped at every collision, and then either leaves or takes this step, on 15 sites a nm².", "collisions_per_site_and_s_at_10_Pa": [15000.0, 13000.0, 12000.0], "log10_chance_per_collision": {"rev-vdW-DF2": [-20.5, -16.9, -14.3], "r²SCAN+rVV10": [-19.7, -16.2, -13.8], "optB88-vdW": [-19.6, -16.2, -13.7], "RPBE": [-24.0, -19.8, -16.8], "range": [4.4, 3.6, 3.1], "range_without_RPBE": [0.9, 0.7, 0.6]}}}, "in_rev-vdW-DF2": {"apart": {"C2H6*": "no bond to the slab", "CH3*": "C to 1 Al"}, "along_the_path": {"before": {"eV_against_the_top_on_the_structures_mesh": -2.06, "parting_C1–C5_Å": 1.53, "bonded": "no bond to the slab"}, "top": {"eV_against_the_top_on_the_structures_mesh": 0.0, "parting_C1–C5_Å": 2.29, "bonded": "C to 1 Al"}, "after": {"eV_against_the_top_on_the_structures_mesh": -3.0, "parting_C1–C5_Å": 4.22, "bonded": "C to 1 Al (×2)"}}, "at_the_top": {"bonds_to_the_slab_Å": {"C1–Al(s)": [2.14]}, "own_bonds_Å": {"C1–H2": 1.09, "C1–H3": 1.09, "C1–H4": 1.09, "C5–H6": 1.09, "C5–H7": 1.09, "C5–H8": 1.09}, "bader_charge_e": -0.43, "bader_charges_e": {"C1": -0.57, "H2": 0.03, "H3": 0.03, "H4": 0.03, "C5": -0.06, "H6": 0.04, "H7": 0.04, "H8": 0.04}, "work_function_eV": {"clean": 4.22, "with_it": 3.89}, "moment_of_the_cell_μB": 0.75, "largest_move_of_a_slab_atom_Å": 0.17, "wavenumbers_cm-1": "644i 22 44 57 148 156 161 214 562 564 788 817 820 886 1333 1335 1378 1380 2950 3018 3110 3111 3181 3182", "structure_Å": "C1 0.00 0.00 2.31; H2 0.19 -1.06 2.47; H3 -1.01 0.36 2.52; H4 0.82 0.69 2.52; C5 0.01 -0.10 4.59; H6 1.02 -0.46 4.75; H7 -0.81 -0.80 4.75; H8 -0.18 0.95 4.82; Al(s) -0.01 0.04 0.17"}}, "notes": ["No barrier was sought between the gas and its adsorbed state."], "run_times": ["a search for a fragment's poses with the learned potential PET-MAD (92 atoms): 261 s on 16 vCPUs (Intel Xeon).", "a search for a step's saddles with the learned potential PET-MAD (92 atoms): 2,793 s on 16 vCPUs (Intel Xeon).", "rev-vdW-DF2 search for a saddle and its ends in our DFT code, with the learned potential PET-MAD choosing the steps, 3 runs (92 atoms): 460 to 2,000 s each on 16 vCPUs (AMD EPYC, Intel Xeon).", "rev-vdW-DF2 relaxation of a slab in our DFT code (84 atoms): 53 s on 16 vCPUs (Intel Xeon).", "rev-vdW-DF2 single point on a slab in our DFT code, with a search for lower electronic states, 4 runs (84 to 92 atoms): 37 to 355 s each on 16 vCPUs (AMD EPYC, Intel Xeon).", "r²SCAN+rVV10 single point on a slab in our DFT code, with a search for lower electronic states, 3 runs (84 to 92 atoms): 130 to 2,467 s each on 16 vCPUs (AMD EPYC, Intel Xeon).", "optB88-vdW single point on a slab in our DFT code, with a search for lower electronic states, 3 runs (84 to 92 atoms): 73 to 419 s each on 16 vCPUs (AMD EPYC, Intel Xeon).", "RPBE single point on a slab in our DFT code, with a search for lower electronic states, 3 runs (84 to 92 atoms): 44 to 524 s each on 16 vCPUs (AMD EPYC, Intel Xeon).", "searches for saddles and their ends with a learned potential, and not DFT (92 atoms): 41 s on one shared H100.", "rev-vdW-DF2 force constants of an adsorbate by finite differences in our DFT code, 4 runs (92 atoms): 419 to 1,313 s each on 16 vCPUs (AMD EPYC, Intel Xeon)."]}